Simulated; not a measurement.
{"formula": "Y3IrSi2", "space_group": "Pnma", "property": "band gap", "method": {"name": "HSE06, without phonons or spin–orbit coupling", "program": "dft", "known_error": "In our tests HSE06 closed several narrow gaps, of up to 0.3 eV, and an optical one of 0.75 eV. A zero can also be false where the real crystal has a lower symmetry."}, "caution": "The crystal's structure or ground state is in some doubt; see the notes after the results.", "values": {"band_gap_eV": 0.0}, "structure": {"cell": {"a": 11.496, "b": 4.167, "c": 11.387}, "sites": [["Y", "4c", 0.06, 0.25, 0.1225], ["Y", "4c", 0.2122, 0.25, 0.8022], ["Y", "4c", 0.3822, 0.25, 0.0571], ["Ir", "4c", 0.1288, 0.25, 0.3631], ["Si", "4c", 0.3033, 0.25, 0.4929], ["Si", "4c", 0.477, 0.25, 0.8115]], "relaxed_in": "r²SCAN", "starting_structure": "a calculated one from the Alexandria database"}, "ground_state": {"method": "r²SCAN", "program": "dft", "energy_above_hull_meV_per_atom": 35, "band_gap_eV": 0.0, "band_gap_with_spin_orbit_eV": 0.0, "magnetic_order": "ferromagnetic", "kind_of_order_is_decided_in_this_method": false}, "notes_on_the_results": {"notes": ["Neither spin has a gap at the Fermi level in HSE06.", "The remaining notes are on the crystal's structure and ground state.", "The magnetic order is undecided, since a rougher run with opposed spins, which are slight within the atomic spheres, ended near or below parallel spins and wasn't followed up. DFT often gives a metal weak moments that the real one lacks, so this one's may not be real."]}, "run_times": {"this_property": ["HSE06 single point with band energies (24 atoms, 32 k-points, bands at 4 k-points, spin-polarised): 1.9 min on 32 vCPUs (Intel Xeon)."]}}